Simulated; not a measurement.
{"step": "Ni(acac)* → Ni(CH3C(O)CHC(CH2)O)* + H*", "abbreviations": {"acac": "acetylacetonate, C5H7O2"}, "face": "NiSi₂(111)", "about": "Part of a network of reactions for the thermal atomic layer deposition of NiSi2 on itself. The slab was cut from the crystal at rev-vdW-DF2's lattice (a = 5.437 Å), and is 10.9 Å thick, with its lowest 50% of atoms held and Si outermost. In rev-vdW-DF2 it had the lowest surface energy of 18 endings of 9 low-index faces that aren't polar, each in its smallest cell, at chemical potentials midway between those of the film's equilibria with its two neighbouring solids. In rev-vdW-DF2's tests of this slab with Cl, CO and an adatom, a finer k-mesh than the energies' moved an energy of adsorption by up to 0.02 eV (2.5%), a wider cell (where the site was the same) by 0.009 eV (1.1%), and more held layers by 0.01 eV (1.2%), where the percentages are of those energies' mean size.", "method": "Plane-wave PAW DFT in our DFT code. rev-vdW-DF2 made the structures and vibrations, from starts that learned potentials proposed, and r²SCAN+rVV10, optB88-vdW and RPBE are single points on those structures. optB88-vdW is close kin to rev-vdW-DF2, so their agreement shows little, and RPBE has no dispersion, so it binds large fragments too weakly. A star marks what is adsorbed. Each fragment is alone in its cell on a clean face, where a film that grows is crowded and rough. Energies are electronic, with no zero-point energy unless they say so. The slab is Ni36Si72, with its lowest 54 atoms held, in a cell of 1.15 nm² by 30 Å, with a dipole correction. Its k-mesh is 2×2 shifted for structures and 3×3 shifted for energies, which are extrapolated from a Gaussian smearing of 0.2 eV. Each energy had a search for lower electronic states. rev-vdW-DF2's also tested for a magnet, and the other methods have spin only where it found one. Wavenumbers are with the slab held still, so by the reduced mass the stretch of a bond to one of its atoms is too low, by up to about half where that atom is much the lighter. Reactants and products are each at their lowest found, and apart, from runs that aren't among those timed here. Atoms count as bonded within 1.22 times the sum of their covalent radii plus 0.1 Å, and hollows of different stacking aren't told apart.", "search": "The learned potential PET-MAD began 18 scans and 40 guesses with the bonds half made, and refined the lowest, which it also tried at 24 other places. Another learned potential climbed from 32 copies of the lowest tops. A second search began from a low pose of Ni(acac)* that DFT had relaxed. DFT tried 4 of the lowest paths, and a lower one may exist. Moves between sites and conformers are taken to be faster than the step. One calculator jumped between all these structures, which is the likely cause of any warning on its trajectory's energy.", "known_errors": ["Against 15 barriers of small molecules on Ru, Rh, Ir and NiAl, derived from measurements (three are those of functionals that match molecular beams, one of them RPBE), the mean absolute error was 0.41 eV (46% of the mean size) in rev-vdW-DF2, 0.50 (55%) in r²SCAN+rVV10, 0.35 (39%) in optB88-vdW and 0.16 (18%) in RPBE. On average rev-vdW-DF2 put the 7 from the gas 0.56 eV (77%) too low, the 5 splittings on the surface 0.29 eV (31%) too low and the 3 recombinations 0.28 eV (22%) too high. In rev-vdW-DF2, 29 differences between them of over 0.2 eV (0.87 on average) were 58% off, and 86% had the right sign. So rev-vdW-DF2 missed our pass mark (0.2 eV and 25%, with differences under 50% off and 85% right in sign). RPBE met it. Trends between faces are barely tested. No measured case had a halogen, a precursor or a large ligand, or was on Mo or a silicide.", "In all 26 whole reactions that were checked against tabulated enthalpies (of metal halides, carbonyls and RuO₄), all four methods put the way from the gaseous precursor to the film too far uphill, by a mean 1.6 to 1.9 eV a molecule (47% to 57% of the mean size). Their spread doesn't show this error, and how it's shared among the steps is unknown.", "A random 162 steps were searched again on PET-MAD alone, about three times as hard and from another seed. In rev-vdW-DF2 its top was over 0.1 eV lower (about 14% of a typical barrier) in 24, and that much higher in 11. Only 10 of the lower ones were converged saddles that lead to the products, and those were at most 0.5 eV lower.", "As a test of the program alone, VASP made r²SCAN+rVV10 single points on the same structures for 1099 steps of smaller fragments without spin. Its barriers differed from our DFT code's by a mean 0.004 eV (0.6% of their mean size), and by at most 0.03."], "outcome": "The top is a saddle that was converged on DFT's forces, with a negative curvature along its mode. DFT relaxations from its two sides gave the structures before and after it. Those could stop at 0.05 eV/Å, so either may be a shelf and no true minimum.", "top_above_the_reactants_eV": {"rev-vdW-DF2": 0.73, "r²SCAN+rVV10": 0.67, "optB88-vdW": 0.82, "RPBE": 0.79, "range": "0.15 eV, 20% of their mean size (0.15 eV without RPBE)"}, "reaction_energy_eV": {"rev-vdW-DF2": -0.06, "r²SCAN+rVV10": -0.12, "optB88-vdW": -0.08, "RPBE": 0.0, "range": "0.12 eV, of values near zero (0.06 eV without RPBE)", "signs": "too near zero to tell"}, "rates": {"about": "By transition-state theory, at kT/h over the highest in free energy of the top and the two sides, with no tunnelling, diffusion or count of equivalent paths. Where two fragments meet, a constant is per site, and is to be multiplied by both coverages. The adsorbate's atoms vibrate harmonically on a rigid slab, with imaginary modes and those under 50 cm⁻¹ raised to that, which understates the entropy of what is loosely bound.", "°C": [200, 300, 400], "forward": {"rev-vdW-DF2_zero_point_change_to_the_top_eV": -0.13, "rev-vdW-DF2_prefactor_over_the_top_at_300_°C_per_s": "7.1e+12", "log10_rate_constant_per_s": {"rev-vdW-DF2": [6.4, 7.5, 8.4], "r²SCAN+rVV10": [7.0, 8.1, 8.8], "optB88-vdW": [5.4, 6.8, 7.7], "RPBE": [5.7, 7.0, 7.9], "range": [1.6, 1.3, 1.1], "range_without_RPBE": [1.6, 1.3, 1.1]}}, "backward": {"rev-vdW-DF2_zero_point_change_to_the_top_eV": -0.04, "rev-vdW-DF2_prefactor_over_the_top_at_300_°C_per_s": "1.6e+13", "log10_rate_constant_per_s": {"rev-vdW-DF2": [5.1, 6.5, 7.6], "r²SCAN+rVV10": [5.2, 6.6, 7.6], "optB88-vdW": [4.0, 5.6, 6.8], "RPBE": [5.1, 6.6, 7.6], "range": [1.2, 1.0, 0.8], "range_without_RPBE": [1.2, 1.0, 0.8]}}}, "in_rev-vdW-DF2": {"apart": {"Ni(acac)*": "Ni to 3 Ni and 4 Si; C to 1 Si; O to 1 Si (×2)", "Ni(CH3C(O)CHC(CH2)O)*": "Ni to 3 Ni and 4 Si; O to 1 Si (×2)", "H*": "H to 1 Si"}, "along_the_path": {"before": {"eV_against_the_top_on_the_structures_mesh": -0.72, "parting_C2–H4_Å": 1.1, "bonded": "Ni to 3 Ni and 4 Si; C to 1 Si; O to 1 Si (×2)"}, "top": {"eV_against_the_top_on_the_structures_mesh": 0.0, "parting_C2–H4_Å": 1.62, "bonded": "Ni to 3 Ni and 4 Si; O to 1 Si (×2)"}, "after": {"eV_against_the_top_on_the_structures_mesh": -0.28, "parting_C2–H4_Å": 2.41, "bonded": "Ni to 3 Ni and 4 Si; H to 1 Si; O to 1 Si (×2)"}}, "at_the_top": {"bonds_to_the_slab_Å": {"Ni1–Si(s)": [2.31, 2.35, 2.36, 2.48], "Ni1–Ni(s)": [2.61, 2.66, 2.71], "O7–Si(s)": [1.73], "O15–Si(s)": [1.7]}, "own_bonds_Å": {"Ni1–C2": 2.12, "Ni1–H4": 1.52, "Ni1–C6": 2.24, "C2–C6": 1.43, "C6–O7": 1.38, "C6–C8": 1.45, "C8–C10": 1.36, "C10–C11": 1.49, "C10–O15": 1.35}, "bader_charge_e": -1.56, "bader_charges_e": {"Ni1": -0.03, "C2": -0.1, "C6": 0.49, "O7": -1.3, "C8": -0.01, "C10": 0.57, "C11": 0.03, "O15": -1.35}, "work_function_eV": {"clean": 4.74, "with_it": 3.99}, "d_band_centre_of_the_bonded_atoms_when_clean_eV": -2.67, "largest_move_of_a_slab_atom_Å": 0.22, "wavenumbers_cm-1": "899i 70 85 114 124 146 167 171 193 197 219 320 344 356 391 426 458 513 570 625 649 796 845 868 935 999 1013 1039 1046 1143 1254 1281 1350 1356 1408 1423 1434 1575 1791 2911 2973 3019 3042 3079 3105", "structure_Å": "Ni1 0.00 0.00 0.75; C2 0.41 -0.56 2.75; H3 1.36 -1.09 2.82; H4 1.02 0.55 1.74; H5 0.25 0.21 3.52; C6 -0.73 -1.34 2.40; O7 -0.51 -2.58 1.84; C8 -2.03 -0.99 2.91; H9 -2.02 -0.18 3.64; C10 -3.26 -1.51 2.65; C11 -4.50 -1.07 3.36; H12 -5.22 -0.66 2.63; H13 -4.28 -0.32 4.13; H14 -4.98 -1.94 3.83; O15 -3.49 -2.48 1.73; Si(s) 0.08 -0.07 -1.60; Ni(s) -1.82 -1.15 -0.80; Ni(s) 1.93 -1.23 -0.70; Ni(s) 0.06 2.13 -0.75; Si(s) -0.04 -2.41 0.18; Si(s) -1.92 1.06 0.05; Si(s) 1.99 1.02 0.00; Si(s) -3.71 -2.33 0.05"}}, "run_times": ["a search for a fragment's poses with the learned potential PET-MAD (123 atoms): 1,473 s on 16 vCPUs (Intel Xeon).", "a search for a step's saddles with the learned potential PET-MAD, 2 runs (123 atoms): 1,641 to 2,322 s each on 16 vCPUs (Intel Xeon).", "rev-vdW-DF2 search for a saddle and its ends in our DFT code, with the learned potential PET-MAD choosing the steps, 2 runs (123 atoms): 1,115 to 1,298 s each on 16 vCPUs (AMD EPYC).", "rev-vdW-DF2 relaxation of a slab in our DFT code (108 atoms): 33 s on 16 vCPUs (AMD EPYC).", "rev-vdW-DF2 single point on a slab in our DFT code, with a search for lower electronic states, 3 runs (108 to 123 atoms): 26 to 788 s each on 16 vCPUs (AMD EPYC, Intel Xeon).", "r²SCAN+rVV10 single point on a slab in our DFT code, with a search for lower electronic states, 2 runs (108 to 123 atoms): 154 to 331 s each on 16 vCPUs (AMD EPYC).", "optB88-vdW single point on a slab in our DFT code, with a search for lower electronic states, 2 runs (108 to 123 atoms): 47 to 127 s each on 16 vCPUs (AMD EPYC).", "RPBE single point on a slab in our DFT code, with a search for lower electronic states, 2 runs (108 to 123 atoms): 34 to 113 s each on 16 vCPUs (AMD EPYC, Intel Xeon).", "searches for saddles and their ends with a learned potential, and not DFT (123 atoms): 35 s on one shared H100.", "rev-vdW-DF2 force constants of an adsorbate by finite differences in our DFT code, 3 runs (123 atoms): 591 to 1,892 s each on 16 vCPUs (AMD EPYC, Intel Xeon)."]}